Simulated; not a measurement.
{"formula": "KCuScS3", "space_group": "P2_1/m", "property": "electric field gradients and quadrupole couplings", "method": {"name": "r²SCAN", "program": "dft", "known_error": "In our tests on 74 crystals, 83 quadrupole couplings of various elements lay typically 10% from the measured ones, and within 25% four times in five, though small ones can be far off."}, "notes": ["The gradients are for atoms at rest. Vzz is the tensor's principal value of largest size. A coupling is the size of eQVzz/h, for the isotope's tabulated quadrupole moment Q (Stone, IAEA, INDC(NDS)-0833, 2021). A site's number counts its element's sites in the structure's order."], "caution": "Some of these results are doubtful; see the notes after them.", "structure": {"cell": {"a": 8.507, "b": 3.749, "c": 9.1, "beta": 110.28}, "sites": [["K", "2e", 0.2085, 0.25, 0.2372], ["Cu", "2e", 0.0834, 0.25, 0.6031], ["Sc", "2e", 0.6709, 0.25, 0.1395], ["S", "2e", 0.1212, 0.25, 0.8623], ["S", "2e", 0.5313, 0.25, 0.8427], ["S", "2e", 0.8005, 0.25, 0.4584]], "relaxed_in": "r²SCAN", "starting_structure": "a calculated one from the Alexandria database"}, "values": {"sites": {"K": {"Vzz_1e21_V_per_m2": -1.25, "asymmetry": 0.36, "isotope": "39K", "quadrupole_coupling_size_MHz": 1.83, "highest_NQR_line_MHz": 0.934}, "Cu": {"Vzz_1e21_V_per_m2": -6.33, "asymmetry": 0.69, "Vzz_axis": "towards a neighbouring S", "isotope": "63Cu", "quadrupole_coupling_size_MHz": 33.7, "highest_NQR_line_MHz": 18.1}, "Sc": {"Vzz_1e21_V_per_m2": 1.4, "asymmetry": 0.17, "isotope": "45Sc", "quadrupole_coupling_size_MHz": 7.45, "highest_NQR_line_MHz": 1.59}, "S1": {"Vzz_1e21_V_per_m2": 4.0, "asymmetry": 0.3, "isotope": "33S", "quadrupole_coupling_size_MHz": 6.71, "highest_NQR_line_MHz": 3.4}, "S2": {"Vzz_1e21_V_per_m2": -1.57, "asymmetry": 0.73, "isotope": "33S", "quadrupole_coupling_size_MHz": 2.64, "highest_NQR_line_MHz": 1.43}, "S3": {"Vzz_1e21_V_per_m2": -8.08, "asymmetry": 0.05, "isotope": "33S", "quadrupole_coupling_size_MHz": 13.6, "highest_NQR_line_MHz": 6.78}}}, "ground_state": {"method": "r²SCAN", "program": "dft", "energy_above_hull_meV_per_atom": 48, "magnetic_order": "none"}, "notes_on_the_results": {"notes": ["By Löwdin's projections, Cu's d orbitals hold 9.61 electrons, and dxy + dx²−y² − (dxz + dyz)/2 − dz² is −0.09, with z along the axis of Vzz. These counts move charge from anions to cations, so they compare only between sites with like neighbours, and to about 0.03 electron. A positive imbalance makes Vzz more positive, but uneven p orbitals, which aren't counted, often outweigh it.", "At K, Sc, S1, S2 and S3, a coarser mesh of k-points may change the gradient by up to a quarter, or by 0.04 × 10²¹ V/m² where it is small."]}, "run_times": {"this_property": ["r²SCAN single point with electric field gradients, 2 runs (12 atoms): 22 s (330 k-points) and 29 s (700 k-points) on 16 vCPUs (Intel Xeon).", "r²SCAN single point (12 atoms, 330 k-points): 21 s on 16 vCPUs (Intel Xeon).", "Together these used 19 vCPU-minutes."]}}